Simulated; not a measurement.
{"material": "amorphous Ca₀.₆Si₀.₄O₁.₂N₀.₁₃ on 4H-SiC", "family": "amorphous insulators on GaN and silicon carbide", "design": {"channel": "4H-SiC", "host": "Ca", "guest": "Si", "share": 0.4, "nitrogen": 0.1}, "what": "one cell of amorphous Ca₀.₆Si₀.₄O₁.₂N₀.₁₃", "formula": "Ca30N6O61Si20", "method": "Quenched from the melt with the learned potential PET-MAD, which also gave the vibrations, and relaxed with its cell in r²SCAN (our DFT code). The gap with vibrations is from one snapshot, so its difference from the gap at rest is noisy. A gap is at Γ. It passes over one filled level for every 20 anions, and up to as many empty ones that are spread over fewer than ten atoms. The optical permittivity is from r²SCAN in VASP.", "check_against_measurements": {"summary": "Barriers for holes were compared with 18 photoemission values from three groups, mostly of simple oxides on GaN. A change of insulator within one group's values was 0.63 eV off, against 1.03 eV for predicting no change, but among the metal oxides alone it was hardly better than predicting no change. Barriers for electrons failed the same check (1.6 eV off, no better than no change), and oxynitrides, the interface's own dipole and the other properties are unchecked.", "properties": {"barrier for holes": {"bar": "missed, with an error in a change of 0.63 eV, where 0.5 was allowed and predicting no change gives 1.03", "least_change_taken_as_resolved": "0.65 eV"}}, "failed": {"barrier for electrons": "an error in a change of 1.63 eV, against a bar of 0.50 and 1.60 for predicting no change"}}, "known_limit": "Against 12 measured cases on GaN and SiC, ten of this method's conduction edges were within about 0.8 eV, as often high as low. MgO's was about 3 eV too low, and that of an oxide of Al and Ti 1.5 eV too high. So a change in the barrier for electrons between insulators was no better than predicting none.", "caveats": ["By our own rule, a cell is partly crystallised if its cations' strongest Bragg peak is over half a perfect crystal's. Glassy ones have 0.15 to 0.4 of it, and some lie between.", "The hybrid's gaps of these glasses can miss those of real films by about 2 eV either way. Silica's is 9.9 eV against a measured 8.9 (Afanas'ev and Stesmans, 2000), and MgO's barriers on GaN are 2.3 eV for holes and 0.1 for electrons, against a measured 1.2 and 2.8 (Supardan and colleagues, 2019)."], "quench_ps": 14.1, "partly_crystallised": false, "density_g_cm3": 2.678, "optical_permittivity_zz": 2.738, "gap_ev": {"r2scan": 3.489, "hse06": 4.403, "dielectric_dependent_pbe0": 6.102, "dielectric_dependent_pbe0_with_vibrations": 5.842}, "cations": {"Ca": {"anions_around": 5.833, "median_bond_angstrom": 2.383}, "Si": {"anions_around": 3.95, "median_bond_angstrom": 1.64}}, "largest_force_left_ev_angstrom": 0.048, "structure_from_learned_potential": {"lattice_angstrom": [[12.083, 0.0, 0.0], [0.0, 12.083, 0.0], [0.0, 0.0, 12.083]], "sites_fractional": [["O", 0.7269, 0.6124, 0.8577], ["Ca", 0.4232, 0.4912, 0.049], ["O", 0.4661, 0.0356, 0.0494], ["O", 0.1645, 0.4996, 0.0127], ["Ca", 0.9642, 0.2344, 0.2433], ["O", 0.3784, 0.6189, 0.1726], ["Si", 0.6881, 0.5724, 0.3448], ["Si", 0.6137, 0.6585, 0.9105], ["Ca", 0.9144, 0.6011, 0.8206], ["Si", 0.505, 0.0051, 0.171], ["O", 0.5734, 0.8937, 0.1884], ["Ca", 0.8071, 0.1802, 0.4556], ["O", 0.9547, 0.1635, 0.8092], ["Si", 0.1955, 0.4715, 0.8808], ["O", 0.999, 0.1494, 0.0843], ["O", 0.6158, 0.7864, 0.9523], ["Ca", 0.6236, 0.3317, 0.2527], ["Ca", 0.9155, 0.7214, 0.2547], ["N", 0.7799, 0.1439, 0.6494], ["Si", 0.5923, 0.3865, 0.4975], ["O", 0.5832, 0.1126, 0.2216], ["O", 0.9631, 0.2858, 0.629], ["O", 0.7352, 0.049, 0.0794], ["O", 0.9345, 0.9068, 0.2138], ["O", 0.5736, 0.6438, 0.3368], ["Si", 0.1384, 0.7191, 0.444], ["O", 0.4562, 0.3578, 0.1775], ["O", 0.1336, 0.2293, 0.5029], ["Si", 0.9841, 0.8079, 0.9666], ["O", 0.1365, 0.8418, 0.4925], ["O", 0.0035, 0.0749, 0.6271], ["Ca", 0.1135, 0.2698, 0.019], ["O", 0.9421, 0.9369, 0.9673], ["O", 0.9366, 0.3102, 0.4153], ["O", 0.4062, 0.0008, 0.266], ["O", 0.2064, 0.8917, 0.744], ["Si", 0.0335, 0.3217, 0.5111], ["Ca", 0.2121, 0.5252, 0.6228], ["Si", 0.3731, 0.0509, 0.5673], ["O", 0.3898, 0.0036, 0.8315], ["Si", 0.7414, 0.0302, 0.7271], ["Si", 0.3338, 0.3551, 0.7913], ["Ca", 0.8623, 0.1109, 0.9614], ["Ca", 0.5751, 0.2217, 0.7027], ["O", 0.3002, 0.0566, 0.4477], ["Ca", 0.7766, 0.5789, 0.073], ["Ca", 0.8232, 0.8009, 0.5857], ["Si", 0.0413, 0.4994, 0.0874], ["O", 0.6331, 0.9623, 0.473], ["O", 0.8419, 0.6239, 0.6457], ["O", 0.5176, 0.6367, 0.8122], ["N", 0.0791, 0.4509, 0.5149], ["Ca", 0.6591, 0.5923, 0.6646], ["O", 0.6785, 0.4869, 0.4566], ["O", 0.6004, 0.3913, 0.6304], ["Ca", 0.5442, 0.7122, 0.1522], ["Ca", 0.3549, 0.1531, 0.9561], ["O", 0.4725, 0.4094, 0.4424], ["O", 0.8966, 0.7297, 0.0283], ["O", 0.1844, 0.049, 0.2643], ["O", 0.792, 0.6461, 0.3861], ["Ca", 0.3036, 0.7983, 0.5898], ["Ca", 0.6752, 0.8189, 0.3499], ["O", 0.2723, 0.0732, 0.6566], ["Ca", 0.1207, 0.4949, 0.3313], ["Ca", 0.1797, 0.7401, 0.8391], ["N", 0.3415, 0.488, 0.8536], ["O", 0.6379, 0.2699, 0.4392], ["O", 0.1219, 0.5522, 0.8032], ["O", 0.7723, 0.2164, 0.2297], ["Si", 0.9159, 0.1662, 0.6801], ["O", 0.3557, 0.2011, 0.3056], ["Si", 0.3027, 0.0742, 0.3117], ["O", 0.9976, 0.7714, 0.8363], ["Ca", 0.1008, 0.0384, 0.4725], ["Ca", 0.9004, 0.535, 0.499], ["N", 0.2037, 0.3327, 0.8554], ["Si", 0.3369, 0.3075, 0.2152], ["Si", 0.3824, 0.6229, 0.827], ["O", 0.7096, 0.4928, 0.238], ["O", 0.6157, 0.9832, 0.6897], ["Ca", 0.5554, 0.9561, 0.892], ["O", 0.8604, 0.8654, 0.412], ["Ca", 0.1396, 0.2136, 0.713], ["Ca", 0.5428, 0.1051, 0.4092], ["O", 0.2752, 0.3963, 0.2958], ["Ca", 0.0712, 0.9868, 0.1178], ["N", 0.2513, 0.6443, 0.4559], ["Ca", 0.3986, 0.5575, 0.3458], ["O", 0.5837, 0.5809, 0.0177], ["O", 0.0613, 0.6016, 0.1726], ["O", 0.432, 0.2715, 0.827], ["O", 0.7572, 0.0101, 0.2947], ["Ca", 0.7647, 0.8627, 0.0685], ["O", 0.4497, 0.1613, 0.5624], ["O", 0.9408, 0.5022, 0.0012], ["Ca", 0.0106, 0.962, 0.7802], ["O", 0.1111, 0.8089, 0.0181], ["O", 0.9477, 0.0721, 0.3664], ["O", 0.1896, 0.0821, 0.8564], ["O", 0.3075, 0.3605, 0.6595], ["Si", 0.2686, 0.0048, 0.7796], ["O", 0.2782, 0.2565, 0.1059], ["O", 0.8301, 0.9303, 0.7216], ["Ca", 0.2263, 0.6793, 0.0965], ["O", 0.3345, 0.6857, 0.9356], ["O", 0.0273, 0.6654, 0.3985], ["Ca", 0.316, 0.3001, 0.4805], ["O", 0.3205, 0.6661, 0.7168], ["O", 0.0454, 0.3868, 0.1607], ["O", 0.7349, 0.7266, 0.1846], ["Si", 0.575, 0.9069, 0.5813], ["O", 0.6261, 0.7818, 0.5922], ["Si", 0.8842, 0.9624, 0.3247], ["Si", 0.7196, 0.0984, 0.1986], ["O", 0.7047, 0.0714, 0.8505], ["N", 0.436, 0.9289, 0.5731]]}, "structure_after_r2scan": {"lattice_angstrom": [[11.934, -0.022, -0.049], [-0.022, 12.17, -0.268], [-0.049, -0.268, 12.064]], "sites_fractional": [["O", 0.7288, 0.5932, 0.8657], ["Ca", 0.4175, 0.4836, 0.0535], ["O", 0.4527, 0.0219, 0.0484], ["O", 0.1669, 0.504, 0.0213], ["Ca", 0.966, 0.2284, 0.251], ["O", 0.3744, 0.6144, 0.1768], ["Si", 0.6886, 0.5733, 0.3542], ["Si", 0.6165, 0.6498, 0.9151], ["Ca", 0.9189, 0.6032, 0.829], ["Si", 0.4908, 0.9942, 0.1703], ["O", 0.555, 0.8832, 0.193], ["Ca", 0.7896, 0.163, 0.4604], ["O", 0.9561, 0.1685, 0.819], ["Si", 0.1943, 0.4743, 0.8875], ["O", 0.9966, 0.1471, 0.0864], ["O", 0.6241, 0.7785, 0.9547], ["Ca", 0.6391, 0.3298, 0.2426], ["Ca", 0.9164, 0.7187, 0.2744], ["N", 0.7853, 0.1508, 0.6525], ["Si", 0.5885, 0.3864, 0.4969], ["O", 0.5769, 0.0989, 0.2173], ["O", 0.9738, 0.2905, 0.6425], ["O", 0.7126, 0.0318, 0.059], ["O", 0.954, 0.8949, 0.2155], ["O", 0.5737, 0.6416, 0.337], ["Si", 0.1417, 0.7204, 0.4561], ["O", 0.4621, 0.3547, 0.1826], ["O", 0.1272, 0.2243, 0.4987], ["Si", 0.9853, 0.8087, 0.9561], ["O", 0.1451, 0.8462, 0.4972], ["O", 0.0091, 0.0806, 0.6341], ["Ca", 0.1061, 0.2665, 0.0146], ["O", 0.9402, 0.9356, 0.9657], ["O", 0.9206, 0.3025, 0.4298], ["O", 0.3874, 0.0007, 0.2601], ["O", 0.2235, 0.8906, 0.7432], ["Si", 0.0287, 0.3176, 0.5153], ["Ca", 0.2095, 0.5265, 0.6295], ["Si", 0.3688, 0.0595, 0.5587], ["O", 0.4059, 0.0149, 0.822], ["Si", 0.7438, 0.0374, 0.7212], ["Si", 0.3326, 0.3581, 0.7964], ["Ca", 0.8565, 0.1093, 0.9642], ["Ca", 0.5709, 0.2143, 0.7057], ["O", 0.2899, 0.0674, 0.4432], ["Ca", 0.7809, 0.5746, 0.0757], ["Ca", 0.8215, 0.7879, 0.5774], ["Si", 0.0431, 0.4971, 0.0958], ["O", 0.6408, 0.0111, 0.4597], ["O", 0.841, 0.615, 0.6525], ["O", 0.5224, 0.6293, 0.8123], ["N", 0.082, 0.4441, 0.5124], ["Ca", 0.6699, 0.5547, 0.6821], ["O", 0.6729, 0.4907, 0.464], ["O", 0.6078, 0.3793, 0.6292], ["Ca", 0.542, 0.7041, 0.1562], ["Ca", 0.3605, 0.1555, 0.9572], ["O", 0.4636, 0.4146, 0.4566], ["O", 0.8968, 0.7234, 0.0036], ["O", 0.1675, 0.0618, 0.2632], ["O", 0.7916, 0.6484, 0.4021], ["Ca", 0.3245, 0.7988, 0.5917], ["Ca", 0.6701, 0.8259, 0.351], ["O", 0.2719, 0.0716, 0.6543], ["Ca", 0.1236, 0.4982, 0.3358], ["Ca", 0.1876, 0.7468, 0.8391], ["N", 0.3412, 0.4917, 0.8585], ["O", 0.6333, 0.2769, 0.4242], ["O", 0.1214, 0.5552, 0.8124], ["O", 0.7709, 0.198, 0.2114], ["Si", 0.9206, 0.1735, 0.688], ["O", 0.3509, 0.2038, 0.3031], ["Si", 0.2896, 0.0812, 0.3085], ["O", 0.0039, 0.7776, 0.8237], ["Ca", 0.094, 0.0369, 0.4729], ["Ca", 0.8992, 0.5253, 0.5023], ["N", 0.2031, 0.3363, 0.8612], ["Si", 0.3386, 0.3091, 0.216], ["Si", 0.3854, 0.623, 0.8315], ["O", 0.72, 0.4929, 0.2467], ["O", 0.6158, 0.001, 0.6763], ["Ca", 0.5683, 0.9593, 0.9037], ["O", 0.8587, 0.8676, 0.4063], ["Ca", 0.1472, 0.2148, 0.7125], ["Ca", 0.521, 0.128, 0.3965], ["O", 0.2777, 0.3995, 0.2976], ["Ca", 0.0741, 0.9871, 0.1108], ["N", 0.2543, 0.644, 0.4636], ["Ca", 0.3996, 0.5571, 0.3508], ["O", 0.5808, 0.5756, 0.0195], ["O", 0.0578, 0.6037, 0.1814], ["O", 0.4327, 0.2771, 0.8315], ["O", 0.7616, 0.9863, 0.261], ["Ca", 0.7723, 0.8529, 0.0736], ["O", 0.441, 0.1729, 0.5612], ["O", 0.9424, 0.4928, 0.0075], ["Ca", 0.0118, 0.9651, 0.7766], ["O", 0.1118, 0.8091, 0.0132], ["O", 0.9378, 0.0708, 0.3649], ["O", 0.1985, 0.0831, 0.8572], ["O", 0.3016, 0.3593, 0.6649], ["Si", 0.2797, 0.008, 0.7766], ["O", 0.2783, 0.261, 0.1035], ["O", 0.8284, 0.9338, 0.7124], ["Ca", 0.225, 0.6835, 0.1011], ["O", 0.3405, 0.692, 0.9401], ["O", 0.0254, 0.665, 0.4193], ["Ca", 0.3033, 0.3081, 0.4812], ["O", 0.3255, 0.6652, 0.72], ["O", 0.0487, 0.3874, 0.1679], ["O", 0.7417, 0.7233, 0.1892], ["Si", 0.5818, 0.9388, 0.5561], ["O", 0.6354, 0.8167, 0.5446], ["Si", 0.8865, 0.9565, 0.3156], ["Si", 0.711, 0.0816, 0.1829], ["O", 0.7048, 0.0791, 0.8452], ["N", 0.44, 0.943, 0.5475]]}, "run_times": ["r²SCAN and HSE06 on the channel's crystal in our DFT code (8 atoms): 8 s on 16 vCPUs (Intel Xeon).", "melt, quench and vibrations of the glass with PET-MAD, 6 runs (117 atoms): 2,469 to 2,604 s each on 4 vCPUs (AMD EPYC).", "r²SCAN relaxation of the glass in our DFT code, 6 runs (117 atoms): 435 to 761 s each on 16 vCPUs (Intel Xeon).", "levels of the glass in our DFT code, once with HSE06 and twice with dielectric-dependent PBE0, 6 runs (117 atoms): 276 to 743 s each on 16 vCPUs (AMD EPYC, Intel Xeon).", "melt and quench of the insulator on the channel with PET-MAD, 10 runs (289 atoms): 979 to 1,492 s each on 16 vCPUs (AMD EPYC, Intel Xeon).", "r²SCAN relaxation of the stack in our DFT code, 10 runs (385 atoms): 269 to 804 s each on 16 vCPUs (AMD EPYC, Intel Xeon)."]}